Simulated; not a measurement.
{"material": "Si₀.₀₃₁₂₅Ge₀.₉₆₈₇₅/Si₀.₄₀₆₂₅Ge₀.₅₉₃₇₅ on Si(001)", "family": "junctions of silicon, germanium and tin", "design": {"substrate": "Si", "face": "001", "first": "Si0.03125Ge0.96875", "second": "Si0.40625Ge0.59375"}, "junction": "Si₀.₀₃₁₂₅Ge₀.₉₆₈₇₅/Si₀.₄₀₆₂₅Ge₀.₅₉₃₇₅ on Si(001)", "substrate": "Si", "face": "001", "method": "VASP. Each layer is strained to the substrate's lattice and relaxed in r²SCAN+rVV10. Its band edges are HSE06's, plus the shift that spin–orbit coupling gives the valence edge in r²SCAN. A superlattice of the two, relaxed in r²SCAN, lines them up. An alloy's conduction edge is the centre of its lowest unfolded valley. Its valence edge comes from the centre of its cell's three top levels, split again by the standard three-band formula, with its parents' calculated splitting under this strain and the cell's own strength of spin–orbit coupling.", "check_against_measurements": {"summary": "Against 19 measured junctions on (001), the barrier for holes missed by 0.10 eV on average, which passed narrowly. Most were measured by only one laboratory each, 17 have pure silicon as one side, and only three differ in tin, by up to 10%. The four barriers for electrons all join silicon to alloys with at most 35% germanium, so those in germanium-rich or tin alloys are unchecked, as are junctions of germanium with its tin alloys, the (110) face and the gaps.", "properties": {"barrier for holes": {"bar": "met", "least_change_taken_as_resolved": "0.2 eV"}, "barrier for electrons": {"bar": "missed, with only four measured junctions against the six needed, though those were 0.05 eV off on average", "least_change_taken_as_resolved": "0.2 eV"}}}, "limits": "The atoms are at rest and the interfaces abrupt. Each layer is taken as coherent and uniform, whether or not it could be grown so. This method's gaps are mostly too small, by up to about 0.3 eV in cubic III–V compounds, 0.5 in cubic II–VI ones and 0.9 in ZnO, so it can close a narrow gap that is really open. Against the centre of the top levels in cells of 256 atoms, in r²SCAN without spin–orbit coupling, an alloy's valence edge was mostly within 0.04 eV, but up to 0.12 too low in alloys of very unlike anions, whose highest, partly localised level lay up to 0.18 above it. The small cell also mixes the valleys, so the conduction edge can lie 0.3 eV above the cell's lowest level, and is then uncertain by about 0.1.", "definition": "A barrier is the step in energy that a carrier meets in passing from the first layer into the second, as the mean of the superlattice's two interfaces. For electrons it is the second layer's conduction edge less the first's, and for holes the first layer's valence edge less the second's.", "barriers_eV": {"HSE06": {"electrons": -0.164, "holes": 0.368}, "HSE06 with spin–orbit coupling": {"electrons": -0.164, "holes": 0.394}}, "alignment_as_calculated": "of type II, with electrons in the second layer and holes in the first, whose edges lie 0.32 eV apart, though its smaller barrier is near enough to zero for the method's error to change the type", "first_layer": {"material": "Si0.03125Ge0.96875", "cell": "one special quasirandom structure of 32 atoms", "unstrained_a_by_Vegards_law_A": 5.643, "mean_strain_in_plane_percent": -3.74, "strain_along_growth_axis_percent": 2.74, "mean_tensile_stress_in_plane_GPa": -6.2, "mean_bond_lengths_A": {"Ge–Ge": 2.409, "Si–Ge": 2.37}, "band_gap_eV": {"HSE06": 0.576, "HSE06 with spin–orbit coupling": 0.483}, "HSE06_valleys_above_conduction_edge_eV": {"Δ": [0.0, 0.0, 0.64], "L": [0.15, 0.15, 0.15, 0.15], "X": [0.2, 0.2, 0.77], "Γ": [0.69]}, "splitting_of_top_two_valence_bands_from_its_parents_under_this_strain_eV": 0.153, "small_cells_own_highest_level_above_the_valence_edge_eV": 0.008, "structure_before_relaxing": {"cell_A": [[7.682, 0.0, 0.0], [0.0, 7.682, 0.0], [0.0, 0.0, 11.698]], "symbols": ["Si", "Ge", "Ge", "Ge", "Ge", "Ge", "Ge", "Ge", "Ge", "Ge", "Ge", "Ge", "Ge", "Ge", "Ge", "Ge", "Ge", "Ge", "Ge", "Ge", "Ge", "Ge", "Ge", "Ge", "Ge", "Ge", "Ge", "Ge", "Ge", "Ge", "Ge", "Ge"], "positions_A": [[0.0, 0.0, 0.731], [1.92, 0.0, 2.193], [1.92, 1.92, 3.656], [0.0, 1.92, 5.118], [0.0, 0.0, 6.58], [1.92, 0.0, 8.042], [1.92, 1.92, 9.504], [0.0, 1.92, 10.967], [0.0, 3.841, 0.731], [1.92, 3.841, 2.193], [1.92, 5.762, 3.656], [0.0, 5.762, 5.118], [0.0, 3.841, 6.58], [1.92, 3.841, 8.042], [1.92, 5.762, 9.504], [0.0, 5.762, 10.967], [3.841, 0.0, 0.731], [5.762, 0.0, 2.193], [5.762, 1.92, 3.656], [3.841, 1.92, 5.118], [3.841, 0.0, 6.58], [5.762, 0.0, 8.042], [5.762, 1.92, 9.504], [3.841, 1.92, 10.967], [3.841, 3.841, 0.731], [5.762, 3.841, 2.193], [5.762, 5.762, 3.656], [3.841, 5.762, 5.118], [3.841, 3.841, 6.58], [5.762, 3.841, 8.042], [5.762, 5.762, 9.504], [3.841, 5.762, 10.967]]}, "structure_after_relaxing": {"cell_A": [[7.682, 0.0, 0.0], [0.0, 7.682, 0.0], [0.0, 0.0, 11.596]], "symbols": ["Si", "Ge", "Ge", "Ge", "Ge", "Ge", "Ge", "Ge", "Ge", "Ge", "Ge", "Ge", "Ge", "Ge", "Ge", "Ge", "Ge", "Ge", "Ge", "Ge", "Ge", "Ge", "Ge", "Ge", "Ge", "Ge", "Ge", "Ge", "Ge", "Ge", "Ge", "Ge"], "positions_A": [[-0.0, 0.0, 0.725], [1.894, -0.0, 2.15], [1.917, 1.915, 3.617], [0.0, 1.92, 5.072], [-0.0, -0.0, 6.522], [1.92, -0.0, 7.973], [1.915, 1.917, 9.428], [0.0, 1.894, 10.895], [0.0, 3.841, 0.725], [1.92, 3.841, 2.175], [1.917, 5.767, 3.617], [0.0, 5.762, 5.072], [-0.0, 3.841, 6.521], [1.916, 3.841, 7.978], [1.915, 5.765, 9.428], [0.0, 5.788, 10.895], [3.841, -0.0, 0.724], [5.788, -0.0, 2.15], [5.765, 1.915, 3.617], [3.841, 1.916, 5.067], [3.841, 0.0, 6.524], [5.762, -0.0, 7.973], [5.767, 1.917, 9.428], [3.841, 1.921, 10.87], [3.841, 3.841, 0.725], [5.762, 3.841, 2.175], [5.765, 5.767, 3.617], [3.841, 5.766, 5.067], [3.841, 3.841, 6.523], [5.766, 3.841, 7.978], [5.767, 5.765, 9.428], [3.841, 5.761, 10.87]]}}, "second_layer": {"material": "Si0.40625Ge0.59375", "cell": "one special quasirandom structure of 32 atoms", "unstrained_a_by_Vegards_law_A": 5.561, "mean_strain_in_plane_percent": -2.32, "strain_along_growth_axis_percent": 1.48, "mean_tensile_stress_in_plane_GPa": -3.8, "mean_bond_lengths_A": {"Ge–Ge": 2.416, "Si–Ge": 2.373, "Si–Si": 2.342}, "band_gap_eV": {"HSE06": 0.78, "HSE06 with spin–orbit coupling": 0.713}, "HSE06_valleys_above_conduction_edge_eV": {"Δ": [0.0, 0.0, 0.33], "X": [0.15, 0.14, 0.42], "L": [0.51, 0.53, 0.53, 0.53], "Γ": [1.61]}, "splitting_of_top_two_valence_bands_from_its_parents_under_this_strain_eV": 0.105, "small_cells_own_highest_level_above_the_valence_edge_eV": 0.003, "structure_before_relaxing": {"cell_A": [[7.682, 0.0, 0.0], [0.0, 7.682, 0.0], [0.0, 0.0, 11.37]], "symbols": ["Si", "Si", "Ge", "Ge", "Ge", "Si", "Si", "Ge", "Ge", "Ge", "Ge", "Ge", "Ge", "Si", "Ge", "Ge", "Si", "Ge", "Si", "Ge", "Ge", "Si", "Ge", "Si", "Si", "Ge", "Ge", "Si", "Ge", "Ge", "Si", "Si"], "positions_A": [[0.0, 0.0, 0.711], [1.92, 0.0, 2.132], [1.92, 1.92, 3.553], [0.0, 1.92, 4.974], [0.0, 0.0, 6.396], [1.92, 0.0, 7.817], [1.92, 1.92, 9.238], [0.0, 1.92, 10.659], [0.0, 3.841, 0.711], [1.92, 3.841, 2.132], [1.92, 5.762, 3.553], [0.0, 5.762, 4.974], [0.0, 3.841, 6.396], [1.92, 3.841, 7.817], [1.92, 5.762, 9.238], [0.0, 5.762, 10.659], [3.841, 0.0, 0.711], [5.762, 0.0, 2.132], [5.762, 1.92, 3.553], [3.841, 1.92, 4.974], [3.841, 0.0, 6.396], [5.762, 0.0, 7.817], [5.762, 1.92, 9.238], [3.841, 1.92, 10.659], [3.841, 3.841, 0.711], [5.762, 3.841, 2.132], [5.762, 5.762, 3.553], [3.841, 5.762, 4.974], [3.841, 3.841, 6.396], [5.762, 3.841, 7.817], [5.762, 5.762, 9.238], [3.841, 5.762, 10.659]]}, "structure_after_relaxing": {"cell_A": [[7.682, 0.0, 0.0], [0.0, 7.682, 0.0], [0.0, 0.0, 11.286]], "symbols": ["Si", "Si", "Ge", "Ge", "Ge", "Si", "Si", "Ge", "Ge", "Ge", "Ge", "Ge", "Ge", "Si", "Ge", "Ge", "Si", "Ge", "Si", "Ge", "Ge", "Si", "Ge", "Si", "Si", "Ge", "Ge", "Si", "Ge", "Ge", "Si", "Si"], "positions_A": [[0.024, -0.001, 0.719], [1.932, -0.008, 2.062], [1.927, 1.886, 3.486], [-0.023, 1.912, 4.922], [-0.003, 0.004, 6.411], [1.936, 0.024, 7.786], [1.956, 1.916, 9.161], [0.034, 1.887, 10.569], [-0.005, 3.842, 0.695], [1.959, 3.85, 2.084], [1.955, 5.797, 3.511], [0.012, 5.769, 4.946], [0.027, 3.835, 6.382], [1.934, 3.816, 7.79], [1.951, 5.764, 9.164], [-0.022, 5.796, 10.573], [3.818, 0.003, 0.673], [5.752, 0.025, 2.083], [5.753, 1.914, 3.515], [3.862, 1.908, 4.926], [3.843, -0.022, 6.376], [5.745, -0.026, 7.791], [5.728, 1.888, 9.188], [3.81, 1.914, 10.591], [3.845, 3.839, 0.648], [5.722, 3.815, 2.107], [5.728, 5.766, 3.539], [3.829, 5.774, 4.95], [3.814, 3.862, 6.346], [5.75, 3.87, 7.797], [5.732, 5.794, 9.192], [3.86, 5.77, 10.595]]}}, "superlattice_before_relaxing": {"cell_A": [[7.682, 0.0, 0.0], [0.0, 7.682, 0.0], [0.0, 0.0, 34.322]], "symbols": ["Si", "Ge", "Ge", "Ge", "Ge", "Ge", "Ge", "Ge", "Ge", "Ge", "Ge", "Ge", "Ge", "Ge", "Ge", "Ge", "Ge", "Ge", "Ge", "Ge", "Ge", "Ge", "Ge", "Ge", "Ge", "Ge", "Ge", "Ge", "Ge", "Ge", "Ge", "Ge", "Si", "Ge", "Ge", "Ge", "Ge", "Ge", "Ge", "Ge", "Ge", "Ge", "Ge", "Ge", "Ge", "Ge", "Ge", "Ge", "Si", "Si", "Ge", "Ge", "Ge", "Si", "Si", "Ge", "Ge", "Ge", "Ge", "Ge", "Ge", "Si", "Ge", "Ge", "Si", "Ge", "Si", "Ge", "Ge", "Si", "Ge", "Si", "Si", "Ge", "Ge", "Si", "Ge", "Ge", "Si", "Si", "Si", "Si", "Ge", "Ge", "Ge", "Ge", "Ge", "Ge", "Si", "Ge", "Si", "Ge", "Si", "Ge", "Ge", "Si"], "positions_A": [[7.682, 0.0, 0.725], [1.894, 0.0, 2.15], [1.917, 1.915, 3.617], [0.0, 1.92, 5.072], [0.0, 0.0, 6.522], [1.92, 0.0, 7.973], [1.915, 1.917, 9.428], [0.0, 1.894, 10.895], [0.0, 3.841, 0.725], [1.92, 3.841, 2.175], [1.917, 5.767, 3.617], [0.0, 5.762, 5.072], [0.0, 3.841, 6.521], [1.916, 3.841, 7.978], [1.915, 5.765, 9.428], [0.0, 5.788, 10.895], [3.841, 0.0, 0.724], [5.788, 0.0, 2.15], [5.765, 1.915, 3.617], [3.841, 1.916, 5.067], [3.841, 0.0, 6.524], [5.762, 0.0, 7.973], [5.767, 1.917, 9.428], [3.841, 1.921, 10.87], [3.841, 3.841, 0.725], [5.762, 3.841, 2.175], [5.765, 5.767, 3.617], [3.841, 5.766, 5.067], [3.841, 3.841, 6.523], [5.766, 3.841, 7.978], [5.767, 5.765, 9.428], [3.841, 5.761, 10.87], [7.682, 0.0, 12.32], [1.894, 0.0, 13.746], [1.917, 1.915, 15.213], [0.0, 1.92, 16.667], [0.0, 3.841, 12.321], [1.92, 3.841, 13.771], [1.917, 5.767, 15.213], [0.0, 5.762, 16.667], [3.841, 0.0, 12.32], [5.788, 0.0, 13.746], [5.765, 1.915, 15.213], [3.841, 1.916, 16.663], [3.841, 3.841, 12.32], [5.762, 3.841, 13.771], [5.765, 5.767, 15.213], [3.841, 5.766, 16.663], [0.024, 7.681, 18.112], [1.932, 7.674, 19.455], [1.927, 1.886, 20.88], [7.659, 1.912, 22.315], [7.679, 0.004, 23.804], [1.936, 0.024, 25.179], [1.956, 1.916, 26.555], [0.034, 1.887, 27.962], [7.677, 3.842, 18.088], [1.959, 3.85, 19.477], [1.955, 5.797, 20.904], [0.012, 5.769, 22.339], [0.027, 3.835, 23.775], [1.934, 3.816, 25.184], [1.951, 5.764, 26.557], [7.66, 5.796, 27.967], [3.818, 0.003, 18.067], [5.752, 0.025, 19.476], [5.753, 1.914, 20.908], [3.862, 1.908, 22.32], [3.843, 7.66, 23.769], [5.745, 7.656, 25.184], [5.728, 1.888, 26.581], [3.81, 1.914, 27.985], [3.845, 3.839, 18.041], [5.722, 3.815, 19.5], [5.728, 5.766, 20.932], [3.829, 5.774, 22.343], [3.814, 3.862, 23.739], [5.75, 3.87, 25.19], [5.732, 5.794, 26.586], [3.86, 5.77, 27.988], [0.024, 7.681, 29.398], [1.932, 7.674, 30.741], [1.927, 1.886, 32.166], [7.659, 1.912, 33.601], [7.677, 3.842, 29.374], [1.959, 3.85, 30.763], [1.955, 5.797, 32.19], [0.012, 5.769, 33.625], [3.818, 0.003, 29.353], [5.752, 0.025, 30.762], [5.753, 1.914, 32.194], [3.862, 1.908, 33.606], [3.845, 3.839, 29.327], [5.722, 3.815, 30.786], [5.728, 5.766, 32.218], [3.829, 5.774, 33.629]]}, "superlattice_after_relaxing": {"cell_A": [[7.682, 0.0, 0.0], [0.0, 7.682, 0.0], [0.0, 0.0, 34.322]], "symbols": ["Si", "Ge", "Ge", "Ge", "Ge", "Ge", "Ge", "Ge", "Ge", "Ge", "Ge", "Ge", "Ge", "Ge", "Ge", "Ge", "Ge", "Ge", "Ge", "Ge", "Ge", "Ge", "Ge", "Ge", "Ge", "Ge", "Ge", "Ge", "Ge", "Ge", "Ge", "Ge", "Si", "Ge", "Ge", "Ge", "Ge", "Ge", "Ge", "Ge", "Ge", "Ge", "Ge", "Ge", "Ge", "Ge", "Ge", "Ge", "Si", "Si", "Ge", "Ge", "Ge", "Si", "Si", "Ge", "Ge", "Ge", "Ge", "Ge", "Ge", "Si", "Ge", "Ge", "Si", "Ge", "Si", "Ge", "Ge", "Si", "Ge", "Si", "Si", "Ge", "Ge", "Si", "Ge", "Ge", "Si", "Si", "Si", "Si", "Ge", "Ge", "Ge", "Ge", "Ge", "Ge", "Si", "Ge", "Si", "Ge", "Si", "Ge", "Ge", "Si"], "positions_A": [[7.678, 0.005, 0.725], [1.892, 0.002, 2.145], [1.919, 1.916, 3.613], [-0.001, 1.921, 5.066], [-0.0, 0.001, 6.519], [1.919, 0.0, 7.972], [1.915, 1.918, 9.428], [-0.0, 1.894, 10.896], [0.002, 3.836, 0.719], [1.924, 3.839, 2.167], [1.916, 5.767, 3.61], [0.001, 5.761, 5.069], [0.0, 3.84, 6.519], [1.915, 3.841, 7.976], [1.915, 5.764, 9.428], [-0.001, 5.788, 10.896], [3.844, -0.021, 0.723], [5.789, -0.003, 2.152], [5.762, 1.917, 3.61], [3.841, 1.918, 5.065], [3.841, 0.0, 6.521], [5.762, 0.0, 7.972], [5.767, 1.918, 9.427], [3.841, 1.923, 10.87], [3.839, 3.862, 0.703], [5.757, 3.845, 2.165], [5.765, 5.765, 3.616], [3.84, 5.765, 5.064], [3.84, 3.841, 6.522], [5.767, 3.841, 7.976], [5.767, 5.765, 9.427], [3.841, 5.76, 10.87], [7.683, -0.0, 12.32], [1.896, -0.001, 13.744], [1.918, 1.91, 15.211], [0.003, 1.889, 16.671], [-0.001, 3.842, 12.326], [1.92, 3.842, 13.777], [1.92, 5.772, 15.217], [-0.003, 5.793, 16.668], [3.84, 0.0, 12.316], [5.786, 0.001, 13.74], [5.765, 1.904, 15.217], [3.838, 1.908, 16.673], [3.842, 3.841, 12.325], [5.762, 3.841, 13.782], [5.762, 5.778, 15.214], [3.844, 5.773, 16.679], [0.018, 7.679, 18.1], [1.924, 7.678, 19.449], [1.924, 1.883, 20.883], [7.658, 1.91, 22.32], [7.679, 0.004, 23.81], [1.938, 0.024, 25.182], [1.957, 1.916, 26.555], [0.036, 1.886, 27.96], [7.676, 3.843, 18.084], [1.956, 3.845, 19.48], [1.952, 5.8, 20.901], [0.014, 5.769, 22.345], [0.029, 3.834, 23.779], [1.935, 3.815, 25.186], [1.952, 5.764, 26.558], [7.66, 5.797, 27.965], [3.824, 0.003, 18.089], [5.758, 0.019, 19.483], [5.757, 1.913, 20.908], [3.863, 1.907, 22.319], [3.842, 7.66, 23.771], [5.744, 7.655, 25.186], [5.726, 1.887, 26.582], [3.809, 1.914, 27.985], [3.846, 3.837, 18.057], [5.725, 3.82, 19.506], [5.73, 5.767, 20.942], [3.827, 5.774, 22.344], [3.813, 3.862, 23.74], [5.749, 3.871, 25.192], [5.73, 5.795, 26.587], [3.86, 5.769, 27.989], [0.026, 7.682, 29.396], [1.933, 7.672, 30.741], [1.925, 1.887, 32.161], [7.66, 1.89, 33.604], [7.677, 3.842, 29.372], [1.958, 3.852, 30.761], [1.956, 5.797, 32.195], [0.004, 5.792, 33.627], [3.816, 0.003, 29.35], [5.75, 0.026, 30.754], [5.755, 1.909, 32.191], [3.861, 1.91, 33.6], [3.846, 3.839, 29.327], [5.723, 3.814, 30.786], [5.728, 5.772, 32.21], [3.838, 5.773, 33.628]]}, "run_times": ["r²SCAN+rVV10 relaxation of a strained layer in VASP, 2 runs (32 atoms): 1,162 to 2,670 s each on 16 vCPUs (AMD EPYC).", "r²SCAN and HSE06 levels of a strained layer in VASP, 2 runs (32 atoms): 2,318 to 4,366 s each on 16 vCPUs (AMD EPYC).", "r²SCAN levels of a strained layer, without and with spin–orbit coupling, in VASP, 2 runs (32 atoms): 654 to 696 s each on 16 vCPUs (AMD EPYC, Intel Xeon).", "r²SCAN relaxation of the superlattice in VASP (96 atoms): 977 s on 60 vCPUs (AMD EPYC)."]}